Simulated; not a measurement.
{"formula": "Sr2MnTaO6", "space_group": "C2/m", "property": "phonon spectrum", "method": {"name": "harmonic phonons by finite displacements in r²SCAN+U", "program": "Our DFT code for the forces and phonopy 4.13 for the dynamical matrices, with our own scripts for the force constants, their interpolation and the sums", "known_error": "In our tests of r²SCAN, 11 of 136 crystals with a measured structure had an imaginary mode, and in 7 crystals whose lowest mode was at 20i to 73i cm⁻¹, VASP's lay within 9 cm⁻¹ of it. Those tests had phonopy's usual interpolation, and not this one, which hasn't been tested against measurement. It's least sure for the softest sound waves, which it can make too stiff or too soft, above all in layers, chains or molecules."}, "notes": ["The force constants are from frozen waves at 8 distinct wavevectors, on a superlattice that is at least 11 Å across.", "Its magnetic state has less symmetry than its space group, as has any distortion that comes with it, which can split modes, and where it makes two kinds of one named point, the softer is listed.", "The LO–TO splitting is from Born charges and ε∞ found by perturbation theory in our DFT code with PBEsol+U, on the crystal as relaxed in PBEsol+U, with a U of 3.9 eV on Mn, so the longitudinal modes and the highest frequency are less sure than the rest.", "The zone's boundary is listed only where a wave doubles the cell.", "A negative frequency is an imaginary one.", "Wavevectors q are in the reciprocal axes of the conventional cell.", "The values leave out spin–orbit coupling.", "The remaining notes are on the crystal's structure and ground state.", "In our tests on oxides, the gap in r²SCAN with a U missed measured ones by 0.5 eV on average, and was about as often too wide as too narrow.", "r²SCAN+U can choose the wrong magnetic order, or give one to a crystal that really has none."], "caution": "Some of these results are doubtful; see the notes after them.", "values": {"has_imaginary_modes": true, "most_imaginary_frequency_cm-1": -55, "most_imaginary_at": "Γ", "highest_frequency_cm-1": 836, "optical_frequencies_at_gamma_cm-1": [-55, 37, 59, 80, 96, 98, 104, 107, 125, 127, 128, 133, 135, 136, 147, 153, 153, 175, 180, 183, 189, 195, 231, 243, 249, 252, 258, 263, 268, 273, 282, 295, 319, 320, 330, 339, 352, 356, 380, 380, 403, 421, 430, 433, 447, 459, 516, 566, 571, 577, 596, 613, 627, 638, 731, 830, 836], "frequencies_at_zone_boundary_cm-1": {"q = (0, 0, 1/2)": [-39, 58, 60, 62, 75, 78, 94, 99, 104, 110, 116, 116, 119, 127, 130, 133, 137, 137, 144, 149, 150, 154, 174, 200, 215, 219, 254, 255, 266, 270, 277, 278, 281, 286, 290, 299, 324, 341, 344, 352, 379, 396, 412, 414, 432, 439, 445, 447, 454, 486, 573, 589, 603, 608, 614, 629, 730, 736, 831, 834], "q = (1, 0, 0)": [-24, 28, 86, 87, 91, 97, 106, 108, 108, 114, 119, 121, 137, 142, 145, 150, 159, 168, 169, 180, 183, 184, 193, 217, 226, 236, 243, 246, 261, 264, 272, 278, 289, 294, 313, 324, 329, 337, 353, 362, 374, 380, 385, 409, 433, 438, 445, 457, 462, 521, 541, 566, 567, 588, 626, 648, 721, 753, 819, 828], "q = (1/2, 1/2, 1/2)": [37, 80, 87, 87, 91, 96, 100, 104, 107, 116, 117, 127, 136, 137, 140, 142, 154, 163, 174, 182, 191, 210, 229, 229, 236, 240, 240, 245, 264, 265, 268, 279, 289, 300, 303, 318, 332, 340, 351, 358, 369, 382, 400, 405, 417, 443, 444, 457, 462, 553, 565, 566, 575, 596, 635, 639, 725, 753, 804, 827], "q = (1, 0, 1/2)": [49, 61, 84, 91, 100, 102, 105, 109, 111, 113, 116, 118, 132, 136, 147, 160, 161, 161, 172, 180, 187, 195, 200, 217, 218, 221, 245, 247, 252, 259, 285, 286, 291, 295, 308, 328, 337, 341, 346, 360, 372, 375, 382, 407, 444, 445, 447, 455, 459, 485, 541, 568, 598, 613, 619, 621, 731, 750, 818, 826], "q = (1/2, 1/2, 0)": [80, 84, 90, 91, 92, 98, 99, 102, 108, 120, 122, 127, 139, 143, 146, 156, 156, 162, 172, 176, 202, 208, 210, 216, 229, 231, 243, 245, 265, 275, 285, 290, 301, 303, 304, 314, 331, 331, 342, 364, 376, 376, 393, 400, 435, 442, 449, 456, 487, 504, 554, 567, 598, 605, 626, 629, 743, 744, 813, 814]}, "dispersion_cm-1": {"(ζ, 0, 0)": {"ζ = 0": [-55, 0, 0, 0, 37, 59, 80, 96, 98, 104, 108, 125, 127, 128, 133, 135, 142, 147, 153, 160, 175, 180, 183, 189, 195, 231, 243, 252, 253, 263, 268, 273, 273, 295, 303, 320, 329, 337, 352, 356, 380, 380, 399, 421, 423, 430, 433, 447, 468, 516, 566, 571, 577, 613, 627, 637, 720, 731, 830, 836], "ζ = 1/2*": [-13, 61, 70, 90, 93, 100, 100, 107, 110, 112, 116, 117, 127, 128, 132, 133, 141, 152, 159, 160, 172, 174, 188, 213, 221, 228, 247, 250, 260, 269, 276, 279, 282, 289, 315, 320, 326, 339, 347, 350, 375, 387, 390, 419, 428, 446, 447, 449, 464, 484, 553, 583, 588, 598, 614, 641, 724, 744, 823, 833], "ζ = 1": [-24, 28, 86, 87, 91, 97, 106, 108, 108, 114, 119, 121, 137, 142, 145, 150, 159, 168, 169, 180, 183, 184, 193, 217, 226, 236, 243, 246, 261, 264, 272, 278, 289, 294, 313, 324, 329, 337, 353, 362, 374, 380, 385, 409, 433, 438, 445, 457, 462, 521, 541, 566, 567, 588, 626, 648, 721, 753, 819, 828]}, "(0, ζ, 0)": {"ζ = 0": [-55, 0, 0, 0, 37, 59, 80, 98, 98, 104, 107, 125, 128, 133, 135, 136, 146, 148, 153, 153, 175, 180, 185, 189, 195, 231, 243, 249, 254, 258, 268, 273, 282, 293, 319, 320, 330, 338, 339, 356, 379, 380, 403, 417, 421, 430, 433, 447, 459, 516, 566, 571, 596, 613, 626, 638, 718, 731, 830, 836], "ζ = 1/2*": [58, 82, 91, 93, 96, 96, 101, 107, 114, 125, 126, 133, 135, 143, 143, 153, 160, 165, 169, 178, 184, 190, 213, 214, 238, 245, 251, 258, 263, 275, 279, 287, 292, 309, 311, 312, 326, 330, 347, 356, 361, 384, 390, 407, 423, 443, 450, 456, 463, 557, 561, 569, 577, 605, 608, 635, 744, 752, 797, 825], "ζ = 1": [-24, 28, 86, 87, 91, 97, 106, 108, 108, 114, 119, 121, 137, 142, 145, 150, 159, 168, 169, 180, 183, 184, 193, 217, 226, 236, 243, 246, 261, 264, 272, 278, 289, 294, 313, 324, 329, 337, 353, 362, 374, 380, 385, 409, 433, 438, 445, 457, 462, 521, 541, 566, 567, 588, 626, 648, 721, 753, 819, 828]}, "(0, 0, ζ)": {"ζ = 0": [-55, 0, 0, 0, 37, 59, 80, 96, 98, 104, 111, 125, 127, 128, 133, 135, 138, 147, 153, 160, 175, 180, 183, 195, 195, 231, 243, 252, 253, 263, 265, 272, 273, 295, 304, 320, 326, 339, 352, 356, 380, 380, 399, 421, 425, 430, 433, 447, 460, 516, 571, 577, 585, 613, 625, 628, 726, 731, 830, 836], "ζ = 1/4*": [-45, 32, 34, 60, 61, 65, 77, 93, 100, 108, 114, 123, 123, 132, 133, 134, 139, 139, 148, 158, 162, 167, 180, 199, 201, 227, 248, 259, 261, 261, 268, 273, 276, 293, 301, 309, 325, 339, 350, 352, 377, 391, 404, 420, 428, 434, 437, 447, 458, 501, 572, 587, 589, 611, 622, 628, 728, 734, 830, 835], "ζ = 1/2": [-39, 58, 60, 62, 75, 78, 94, 99, 104, 110, 116, 116, 119, 127, 130, 133, 137, 137, 144, 149, 150, 154, 174, 200, 215, 219, 254, 255, 266, 270, 277, 278, 281, 286, 290, 299, 324, 341, 344, 352, 379, 396, 412, 414, 432, 439, 445, 447, 454, 486, 573, 589, 603, 608, 614, 629, 730, 736, 831, 834]}}, "density_of_states": {"bin_width_cm-1": 50, "percent_of_modes": [1, 9, 17, 10, 8, 11, 9, 7, 7, 4, 1, 6, 4, 0, 3, 1, 3], "percent_imaginary": 0.1}, "mean_frequency_cm-1": null, "zero_point_energy_meV_per_atom": null, "vibrational_entropy_J_per_K_mol_atoms": null, "isochoric_heat_capacity_J_per_K_mol_atoms": null}, "structure": {"cell": {"a": 9.771, "b": 5.587, "c": 9.737, "beta": 109.57}, "sites": [["Sr", "4i", 0.1171, 0, 0.3703], ["Sr", "4i", 0.3656, 0, 0.1171], ["Mn", "2a", 0, 0, 0], ["Mn", "2d", 0, 0.5, 0.5], ["Ta", "4i", 0.2579, 0, 0.7452], ["O", "4i", 0.124, 0, 0.8518], ["O", "4i", 0.4175, 0, 0.6521], ["O", "8j", 0.1255, 0.2456, 0.1173], ["O", "8j", 0.1509, 0.2442, 0.6101]], "relaxed_in": "r²SCAN+U (U = 1.7 eV on Mn)", "starting_structure": "a calculated one from the Materials Project"}, "ground_state": {"method": "r²SCAN+U", "program": "our DFT code", "energy_above_hull_meV_per_atom": 0, "magnetic_order": "antiferromagnetic"}, "notes_on_the_results": {"notes": ["For the interpolation, each force constant, apart from the dipoles' part, which is summed by Ewald's method, is shared among its pair's periodic images, with weights that fall as the seventh power of their distance, and the shares are then adjusted to meet Born and Huang's conditions of rotational invariance and zero stress. That leaves the modes at the superlattice's own wavevectors as they were calculated.", "There are imaginary modes at 3 of the 8 wavevectors that were calculated. The lowest calculated mode is 55i cm⁻¹ at Γ. It has 95% of its kinetic energy on O. O moves furthest. So the crystal would distort at 0 K, unless zero-point motion prevents it. Heat can make such a structure stable, which harmonic phonons can't show.", "The optical frequencies at Γ are without the shift of the longitudinal modes, which takes none above the highest.", "The sums over the modes don't count as values, since they need every mode to be real. With every imaginary mode, which is 0.1% of all, taken as a real one of the same size, the sums over the zone give a mean frequency of 313 cm⁻¹, a zero-point energy of 58.2 meV per atom, and at 298 K an entropy of 23.0 and a heat capacity of 20.1 J/(K·mol of atoms). The lowest gap in the spectrum runs from 648 to 707 cm⁻¹.", "The forces are those of its calculated antiferromagnetic order at 0 K.", "The dispersion's lines are in the reciprocal axes of the conventional cell, and run from Γ up to the wave that doubles the primitive cell. A point with * is interpolated, which is least sure for the lowest branches, and can make a real mode imaginary, or an imaginary one real. At ζ = 0 the longitudinal modes have their shift for that direction. The moments make some equivalent directions unlike. Each line is only one of those, and its indices don't say which."]}, "run_times": {"this_property": ["Our DFT code, r²SCAN+U single point, 286 runs (spin-polarised): from 57 s (40 atoms, 72 k-points) to 11 min (80 atoms, 36 k-points) on 16 vCPUs, summing to 14 h.", "Our DFT code, PBEsol+U single point, 2 runs (40 atoms, spin-polarised): 20 s (16 k-points) and 50 s (84 k-points) on 16 vCPUs (AMD EPYC).", "Our DFT code, PBEsol+U single point (40 atoms, 16 k-points, spin-polarised): 33 s on 4 vCPUs (Intel Xeon 6975P-C).", "Our DFT code, PBEsol+U search for the lowest filling of the orbitals (40 atoms, 8 k-points, spin-polarised, light settings): 2.1 min on 4 vCPUs (AMD EPYC 7R43).", "Our DFT code, PBEsol+U relaxation (40 atoms, 16 k-points, spin-polarised, 15 steps): 2.9 min on 4 vCPUs (Intel Xeon 6975P-C).", "Our DFT code, PBEsol+U single point with band energies, 2 runs (40 atoms, 84 k-points, spin-polarised): 41 s (bands at 15 k-points) and 62 s (bands at 93 k-points) on 16 vCPUs.", "Our DFT code, PBEsol+U single point with band energies, 2 runs (40 atoms, 84 k-points, spin-polarised): 1.7 min (bands at 30 k-points) and 2.5 min (bands at 32 k-points) on 4 vCPUs.", "Our DFT code, PBEsol+U DFPT permittivity and Born charges with their ground state (40 atoms, 54 k-points, further k-points of its own for the field's response, spin-polarised): 4.2 min on 16 vCPUs (AMD EPYC 9R45).", "phonopy, phonon spectrum and thermal properties from given force constants (20 atoms): 11 s on 4 vCPUs (AMD EPYC).", "phonopy, phonon spectrum and thermal properties from given force constants (20 atoms): 62 s on 1 vCPU (Intel Xeon).", "phonopy, phonon density of states from given force constants (20 atoms): 22 s on 1 vCPU (Intel Xeon).", "phonopy, phonon dispersion from given force constants (20 atoms): 1 s on 1 vCPU (Intel Xeon).", "Together these used 224 vCPU-hours."]}}